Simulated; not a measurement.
{"formula": "LaSi3N5", "space_group": "P2_12_12_1", "property": "refractive index and optical absorption", "method": {"name": "r²SCAN by independent particles, moved to HSE06's gap, without excitons, local fields, phonons or spin–orbit coupling", "program": "dft", "known_error": "In our tests on 54 crystals with direct gaps over 1.2 eV, it missed the refractive index measured below the gap by 3% on average, while Abbe numbers were about a quarter too high, and absorption near the edge was often only half the measured."}, "notes": ["r²SCAN misplaces the f levels of La, so the transitions from or to them are unreliable.", "Coordinates of k are in the reciprocal axes of the conventional cell.", "The remaining notes are on the crystal's structure and ground state.", "The gap in r²SCAN is typically 20 to 30% too narrow, by our tests."], "structure": {"cell": {"a": 4.814, "b": 7.849, "c": 11.309}, "sites": [["La", "4a", 0.0033, 0.0592, 0.1686], ["Si", "4a", 0.0092, 0.1624, 0.8404], ["Si", "4a", 0.0195, 0.2936, 0.5834], ["Si", "4a", 0.0184, 0.4675, 0.0414], ["N", "4a", 0.0388, 0.3421, 0.9218], ["N", "4a", 0.1578, 0.2071, 0.7068], ["N", "4a", 0.1674, 0.3896, 0.1667], ["N", "4a", 0.1793, 0.9826, 0.9082], ["N", "4a", 0.1962, 0.6517, 0.9925]], "relaxed_in": "r²SCAN", "starting_structure": "a calculated one from the Materials Project"}, "values": {"refractive_index_at_long_wavelengths": 2.14, "electronic_permittivity": 4.59, "refractive_index_at_589_nm": 2.19, "refractive_index_at_589_nm_by_polarisation": {"along a": 2.2, "along b": 2.19, "along c": 2.19}, "birefringence_at_long_wavelengths": 0.009, "birefringence_at_589_nm": 0.007, "abbe_number": 33, "onset_of_direct_absorption_at_1_per_μm_eV": 4.8, "onset_above_band_gap_eV": 0.08, "onset_of_direct_absorption_at_10_per_μm_eV": 5.12, "direct_absorption_at_589_nm_per_μm": 0, "efficiency_of_an_ideal_solar_cell_0.5_μm_thick_by_direct_absorption_percent": 0.0}, "measured": ["The measured optical gap is 4.5 eV, as the onset of absorption, at an unstated temperature, by diffuse reflectance, taken here to be of the form with space group P2_12_12_1 (quoted by ten Kate et al., Journal of Materials Chemistry C, 2017).", "A measured optical gap includes the effect of vibrations, which usually narrow it, by as much as 1 eV in the widest gaps. The exciton's binding lowers it too, and only some calculations include that. It can lie above a calculated one where the gap is indirect or forbidden, or where it is read from a Tauc plot, which depends on the kind of transition that is assumed."], "ground_state": {"method": "r²SCAN", "program": "dft", "energy_above_hull_meV_per_atom": 0, "magnetic_order": "none"}, "notes_on_the_results": {"notes": ["Every transition is moved up by 0.96 eV, which makes the least direct gap 4.80 eV, as in HSE06. The band gap in HSE06 is 4.72 eV, and without phonons nothing is absorbed between the two.", "The transition across r²SCAN's least direct gap, at a point near k = (0.14, 0, 0), is weak: its Kane energy 2|p|²/m is 0.24 eV, as a mean over polarisations (0.00 along a, 0.07 along b and 0.64 along c). The first transition at that point whose mean Kane energy is 1 eV or more lies 1.62 eV higher.", "Some polarisation reaches 1 per μm at 4.80 eV, and at 4.92 eV all of them do, a spread of 0.12 eV. By axis, it is first reached at 4.92 eV along a, 4.82 eV along b and 4.80 eV along c.", "Up to 12 eV, the mean ε₂, smoothed, has a peak of 5.8 at 9.3 eV.", "The onsets share the error of HSE06's gap. In our tests on crystals other than halides to which it gave 4 to 6 eV, HSE06 missed 14 measured band gaps by 0.4 eV on average, nearly always too narrow, and 28 edges of absorption by as much, either way."]}, "run_times": {"this_property": ["HSE06 single point with band energies (36 atoms, 18 k-points, bands at 4 k-points): 3.3 min on 16 vCPUs (Intel Xeon).", "r²SCAN single point with independent-particle optics, 2 runs (36 atoms, 40 k-points): 41 s (1 k-point for the optics, 106 empty bands) and 9.3 min (145 empty bands) on 4 vCPUs (AMD EPYC).", "Together these used 93 vCPU-minutes."]}}